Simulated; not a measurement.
{"formula": "Cu6ZnIn", "space_group": "Pmm2", "property": "relaxed structure and formation energy", "method": {"name": "r²SCAN", "program": "dft", "known_error": "On alloys and other crystals with few anions or none in our tests, it missed measured formation enthalpies by 0.05 eV per atom and volumes by 1.5% on average. Its competing phases and elements may have used any of our builds. Put on one zero, their energies agreed within 0.13 meV per atom in nine of ten, but about one magnetic run in fifty ended in another state."}, "notes": ["A learned potential took the relaxation's first steps, and DFT finished it. No distortion of lower symmetry was looked for, except any that an order of spins or orbitals brings, so the crystal may be unstable against one.", "The hull is built from a list of measured and predicted phases of these elements, in the same method. Most of those were relaxed by a learned potential and then loosely by DFT, which in a few left the potential's cell as it was.", "In our tests the cohesive energies of 22 transition metals missed by 0.4 eV per atom on average, and a compound carries its elements' errors in proportion.", "The states at the Fermi level are averaged over about 0.1 eV.", "A label such as Cu1 counts that element's sites, in the structure's order.", "The formation energy is relative to fcc Cu, hcp Zn and tetragonal In.", "Our list of phases has no other structure of this formula, so none was compared."], "structure": {"cell": {"a": 4.272, "b": 5.356, "c": 4.498}, "sites": [["Cu", "1a", 0, 0, 0], ["Cu", "1d", 0.5, 0.5, 0.3734], ["Cu", "2g", 0, 0.2644, 0.5347], ["Cu", "2h", 0.5, 0.2642, 0.8698], ["Zn", "1b", 0, 0.5, 0.0339], ["In", "1c", 0.5, 0, 0.3701]], "relaxed_in": "r²SCAN", "before_relaxation": {"source": "a calculated one from the Alexandria database", "space_group": "Pmm2", "cell": {"a": 4.327, "b": 5.284, "c": 4.696}, "sites": [["Cu", "1a", 0, 0, 0], ["Cu", "1d", 0.5, 0.5, 0.3563], ["Cu", "2g", 0, 0.2614, 0.5397], ["Cu", "2h", 0.5, 0.2604, 0.8502], ["Zn", "1b", 0, 0.5, 0.0379], ["In", "1c", 0.5, 0, 0.3494]]}}, "values": {"formation_energy_eV_per_atom": -0.026, "energy_above_hull_meV_per_atom": 28, "cohesive_energy_eV_per_atom": 3.43, "band_gap_eV": 0.0, "states_at_fermi_level_per_eV_per_atom": 0.28, "unenhanced_sommerfeld_coefficient_mJ_per_K2_per_mol_of_atoms": 0.65, "density_g_per_cm3": 9.06, "volume_Å3_per_atom": 12.86, "magnetic_order": "none", "dimensions_of_bonding": 3, "is_polar": true, "nearest_neighbours_Å": {"Cu–Cu": 2.52, "Cu–Zn": 2.58, "Cu–In": 2.66}, "neighbours": {"Cu1": "8 Cu (2 at 2.53, 4 at 2.63 and 2 at 2.79 Å), 2 Zn at 2.68 Å and 2 In at 2.71 Å [anticuboctahedron]", "Cu2": "8 Cu (2 at 2.57, 4 at 2.58 and 2 at 2.59 Å), 2 Zn at 2.63 Å and 2 In at 2.68 Å [anticuboctahedron]", "Cu3": "8 Cu at 2.52 to 2.83 Å, 2 Zn at 2.58 Å and 2 In at 2.67 Å [anticuboctahedron]", "Cu4": "8 Cu at 2.53 to 2.83 Å, 2 Zn at 2.59 Å and 2 In at 2.66 Å [anticuboctahedron]", "Zn": "12 Cu at 2.58 to 2.68 Å [anticuboctahedron]", "In": "12 Cu at 2.66 to 2.71 Å [anticuboctahedron]"}, "shortest_distances_of_other_pairs_Å": {"Zn–In": 3.74}, "lowest_mixture_of_other_formulas": [{"formula": "Cu3Zn", "space_group": "Pm-3m", "share_of_atoms": 0.5, "formation_energy_eV_per_atom": -0.076, "structure_is_by_analogy": true}, {"formula": "Cu7In3", "space_group": "P-1", "share_of_atoms": 0.417, "formation_energy_eV_per_atom": -0.038, "structure_is_from": "the Materials Project"}, {"formula": "Cu", "share_of_atoms": 0.083}], "energy_above_that_mixture_meV_per_atom": 28}, "notes_on_the_results": {"notes": ["The relaxed crystal is itself among the listed phases, one from Alexandria.", "No lower state came from starting with parallel spins."]}, "run_times": {"relaxation_and_ground_state": ["The learned potential PET-MAD, first guess at the structure, which DFT may not use (8 atoms): 15 s on 4 vCPUs (Intel Xeon).", "r²SCAN single point, 5 runs (8 atoms): from 13 s (300 k-points, light settings) to 28 s (864 k-points) on 4 vCPUs (AMD EPYC), summing to 1.7 min.", "r²SCAN relaxation, 2 runs (8 atoms): 13 s (360 k-points, 4 steps) and 19 s (864 k-points, 5 steps) on 16 vCPUs (AMD EPYC).", "r²SCAN single point with band energies (8 atoms, 420 k-points, bands at 360 k-points): 17 s on 16 vCPUs (AMD EPYC).", "Together these used 21 vCPU-minutes."]}}